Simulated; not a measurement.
{"formula": "Fe12As5", "space_group": "R32", "property": "Bader charges", "method": {"name": "r²SCAN, with Bader's analysis of the density", "program": "our DFT code", "known_error": "In our tests on over 100 crystals, our DFT code's and VASP's mean charges of an element differed by 0.01 e in the median, and by about 0.3 e at most, in perchlorates, where our DFT code's match a calculation with all the electrons."}, "notes": ["Sites are numbered by element in the order of the structure's list, and are given only where an element's atoms differ by 0.05 e or more.", "A Bader charge is not an oxidation state: in a salt it's usually smaller, and in an alloy it also counts how the atoms share the space.", "Our own script averages the atoms' charges, and gives any maximum of the density on a bond between two like atoms of a non-metal or metalloid to those atoms.", "Electrons between the atoms, as in an electride, count as an atom's unless the density has a maximum there.", "The remaining notes are on the crystal's structure and ground state.", "r²SCAN puts the magnetic metals Cr, Fe and Co too low in energy beside many of their compounds, so one that has been made can seem unstable, most of all where that element is among its competing phases.", "r²SCAN can give a metal moments that are too large, or that the real one lacks, and can choose the wrong order."], "structure": {"cell": {"a": 6.783, "c": 16.659}, "sites": [["Fe", "3a", 0, 0, 0], ["Fe", "6c", 0, 0, 0.3851], ["Fe", "9e", 0.7621, 0, 0.5], ["Fe", "18f", 0.0175, 0.2695, 0.7541], ["As", "6c", 0, 0, 0.1415], ["As", "9d", 0.6549, 0, 0]], "relaxed_in": "r²SCAN", "starting_structure": "a measured one from the Crystallography Open Database"}, "values": {"mean_charges_e": {"Fe": 0.34, "As": -0.83}, "charges_of_unlike_sites_e": {"Fe1": 0.27, "Fe2": 0.13, "Fe3": 0.33, "Fe4": 0.43}, "mean_basin_volumes_Å3": {"Fe": 11.3, "As": 17.1}}, "ground_state": {"method": "r²SCAN", "program": "our DFT code", "energy_above_hull_meV_per_atom": 72, "magnetic_order": "ferrimagnetic"}, "run_times": {"this_property": ["Our DFT code, r²SCAN single point with Bader charges (17 atoms, 432 k-points, spin-polarised): 77 s on 16 vCPUs (AMD EPYC)."]}}